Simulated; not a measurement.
{"guest": "Zr", "face": "RuAl(100)", "about": "Zr in place of Ru, from the face inwards. That bears on whether it gathers at the face of a growing film of RuAl, or is buried in it. The face was cut from the crystal with a = 2.99 Å, with Al outermost.", "method": "Plane-wave PAW DFT in VASP 6.6.1, with its usual datasets at 450 eV. rev-vdW-DF2 made the structures, from the proposals of the learned potential PET-MAD. RPBE, BEEF-vdW and r²SCAN+rVV10 are single points on those, with all lengths scaled to each one's own lattice. The face is an ideal one, in a small cell with no other defect, and energies are electronic unless they say otherwise. The slab is Al40Ru32, 11.8 Å thick with its lowest 24 atoms held, in a cell of 0.72 nm² by 25.5 Å. Its k-mesh is 3×3 for structures and 4×4 shifted for energies, which are extrapolated from a Gaussian smearing of 0.2 eV, and have a dipole correction. The slab's runs have no spin, and each state was tested for a magnet from one start in rev-vdW-DF2. Against rev-vdW-DF2's, lengths are +1.0% in RPBE, +0.6% in BEEF-vdW, -0.4% in r²SCAN+rVV10. The guest is counted from solid Zr, and the atom that it replaces from solid Ru, which needn't be in equilibrium with this compound.", "search": "One Ru atom was replaced in each of 2 of its planes. At each site, PET-MAD relaxed 32 starts up to 1.5 Å off the site, and DFT the lowest one or two that stayed within 2.4 Å of it and left the other atoms on theirs. Any structure in which whole planes of the film had slid was set aside, even if lower, since these values are for the unfaulted film. The guest may be lower between the atoms, on top of the face, or where a neighbour has filled the site, none of which is sought here, and nor is any barrier.", "known_errors": ["Our check against measurements, mostly quoted ones, had only lone atoms in pure metals, with no halogen and only two on a lattice site. It added the interstitials' zero-point energies. For the deepest H's energy against the enthalpy of solution in the bulk, in 14 cases (H), rev-vdW-DF2 was off by a mean 0.11 eV (24% of their mean size), and by 21% in the changes between them, which met our mark. The first figure is 42% in RPBE, 52% in BEEF-vdW and 23% in r²SCAN+rVV10. For the face's state against the deepest, beside the enthalpy of segregation, in 15 cases (C, S, Si and H), rev-vdW-DF2 was off by a mean 0.29 eV (23% of their mean size), and by 56% in the changes between them, which missed our mark. The first figure is 25% in RPBE, 25% in BEEF-vdW and 30% in r²SCAN+rVV10. Those on a lattice site were off by 0.70 eV (50%) and 0.75 eV (79%), against measurements that we had marked beforehand as weak.", "In random samples, the differences between a case's states and tops moved by a mean 0.01 eV (1% of their mean size) and at most 0.10 eV, in 174 cases, with two more k-points each way in rev-vdW-DF2. Lone atoms' formation energies then moved by a mean 0.01 eV (1% of their mean size) and at most 0.14 eV, in 171 cases. The Bader charges' grid wasn't tested.", "Our DFT code, a second code with its own datasets, differed on the energies between states and tops by a mean 0.02 eV (1% of their mean size) and at most 0.14 eV, in 122 cases, and in r²SCAN+rVV10 by a mean 0.02 eV (1% of their mean size) and at most 0.15 eV, in 122 cases. It didn't repeat the formation energies.", "On lattice sites, a larger slab moved those differences in rev-vdW-DF2 by a mean 0.11 eV (13% of their mean size) and at most 0.53 eV, in 18 cases, and the formation energies by a mean 0.09 eV (5% of their mean size) and at most 0.59 eV, in 20 cases.", "Between the atoms, a larger slab moved those differences in rev-vdW-DF2 by a mean 0.08 eV (4% of their mean size) and at most 0.37 eV, in 9 cases, and the formation energies by a mean 0.05 eV (4% of their mean size) and at most 0.20 eV, in 9 cases.", "With three times the starts, on the same potential, 1 of 119 states and 1 of 15 tops were new or over 0.05 eV lower."], "sites": [{"site_under_the_outermost_atoms_Å": 1.3, "the_guest_lies": "in the site", "formation_energy_eV": {"rev-vdW-DF2": 1.18, "RPBE": 1.25, "BEEF-vdW": 1.3, "r²SCAN+rVV10": 1.43, "range": "0.25 eV, 19% of their mean size", "signs": "agree"}, "energy_over_that_at_4.3_Å_eV": {"rev-vdW-DF2": 0.98, "RPBE": 1.0, "BEEF-vdW": 1.03, "r²SCAN+rVV10": 1.17, "range": "0.19 eV, 18% of their mean size", "signs": "agree"}, "in_rev-vdW-DF2": {"move_off_the_site_Å": 0.05, "height_over_the_clean_face's_outermost_atoms_Å": -1.31, "nearest_neighbours_Å": {"Al": [2.76, 2.76, 2.76, 2.76, 2.77, 2.77, 2.77, 2.77], "Ru": [2.78, 2.88, 2.89, 2.89, 2.89]}, "bader_charge_e": 1.03, "largest_move_of_a_film_atom_Å": 0.3, "it_and_its_neighbours_Å": "Zr 0.00 0.00 -1.31; Al -2.27 0.00 0.25; Al 0.00 -2.27 0.25; Al 2.27 0.00 0.25; Al 0.00 2.27 0.25; Al 0.00 -2.28 -2.89; Al -2.28 0.00 -2.89; Al 2.28 0.00 -2.89; Al 0.00 2.28 -2.89; Ru 0.00 0.00 -4.10; Ru -2.04 -2.04 -1.18; Ru 2.04 -2.04 -1.18; Ru -2.04 2.04 -1.18; Ru 2.04 2.04 -1.18"}}, {"site_under_the_outermost_atoms_Å": 4.3, "the_guest_lies": "in the site", "formation_energy_eV": {"rev-vdW-DF2": 0.2, "RPBE": 0.25, "BEEF-vdW": 0.28, "r²SCAN+rVV10": 0.26, "range": "0.08 eV, 32% of their mean size", "signs": "agree"}, "in_rev-vdW-DF2": {"move_off_the_site_Å": 0.05, "height_over_the_clean_face's_outermost_atoms_Å": -4.25, "nearest_neighbours_Å": {"Al": [2.78, 2.78, 2.78, 2.78, 2.79, 2.79, 2.79, 2.8], "Ru": [2.86, 2.88, 2.88, 2.88, 2.89, 2.9]}, "bader_charge_e": 1.13, "largest_move_of_a_film_atom_Å": 0.24, "it_and_its_neighbours_Å": "Zr 0.00 0.00 -4.25; Al -2.26 0.00 -5.87; Al 0.00 2.26 -5.86; Al 0.00 -2.26 -5.87; Al 2.26 0.00 -5.86; Al 0.00 -2.30 -2.65; Al -2.30 0.00 -2.65; Al 2.30 0.00 -2.65; Al 0.00 2.30 -2.65; Ru 0.00 0.00 -1.39; Ru -2.04 -2.04 -4.24; Ru -2.04 2.04 -4.24; Ru 2.04 -2.04 -4.24; Ru 2.04 2.04 -4.24; Ru 0.00 0.00 -7.15"}}], "run_times": ["rev-vdW-DF2 single points on a crystal at several volumes in VASP, 3 runs (2 atoms): 289 to 379 s each on 16 vCPUs (AMD EPYC, Intel Xeon).", "RPBE single points on a crystal at several volumes in VASP, 3 runs (2 atoms): 29 to 52 s each on 16 vCPUs (AMD EPYC, Intel Xeon).", "BEEF-vdW single points on a crystal at several volumes in VASP, 3 runs (2 atoms): 356 to 384 s each on 16 vCPUs (AMD EPYC, Intel Xeon).", "r²SCAN+rVV10 single points on a crystal at several volumes in VASP, 3 runs (2 atoms): 96 to 272 s each on 16 vCPUs (AMD EPYC).", "a search with the learned potential PET-MAD, 3 runs (72 atoms): 42 to 76 s each on 16 vCPUs (AMD EPYC).", "rev-vdW-DF2 relaxation of a slab in VASP, with the learned potential PET-MAD choosing the steps, 4 runs (72 atoms): 905 to 1,344 s each on 16 vCPUs (AMD EPYC, Intel Xeon).", "rev-vdW-DF2 single point on a slab in VASP, with Bader's charges by critic2, 3 runs (72 atoms): 624 to 734 s each on 16 vCPUs (AMD EPYC, Intel Xeon).", "RPBE, BEEF-vdW and r²SCAN+rVV10 single points on a slab in VASP, 3 runs (72 atoms): 2,734 to 4,402 s each on 16 vCPUs (AMD EPYC, Intel Xeon).", "rev-vdW-DF2 test for spin in VASP, 3 runs (72 atoms): 1,828 to 3,009 s each on 16 vCPUs (AMD EPYC)."]}